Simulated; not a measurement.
{"formula": "Hf2ZrSnN", "space_group": "Cmcm", "property": "optical response and colour of a metal", "method": {"name": "r²SCAN", "program": "dft", "known_error": "In our tests on 21 metals, its reflectance near 633 nm missed the measured one by 4 percentage points in the median, but by 19 to 28 in copper, TiN and AuAl₂, and in an earlier test by 38 in VN."}, "notes": ["The spectrum is that of independent particles, without local fields or spin–orbit coupling. The free electrons' damping isn't calculated, but taken as 0.1 eV. The transitions between bands are smeared by 0.1 eV, and their lifetimes, which would smooth peaks and dips, are left out.", "A reflectance is a flat surface's at normal incidence, and the colour is that of its mirror reflection in daylight. They and ε are means over polarisations. The film is free-standing and has that mean ε, and the sunlight is AM1.5G. The sphere is far smaller than the wavelength, and a value for a range is a mean over photon energy.", "The lowest plasmon is taken as the first energy at which ε₁ rises through zero with an ε₂ under 2, or under 5 if that zero is sharp. The strongest peak of energy loss can lie far higher. Over 8 eV ε₁ often grazes zero, so the plasmon can be many eV wide, and another zero could have counted. Its energy hasn't been tested against measurement."], "structure": {"cell": {"a": 3.406, "b": 11.595, "c": 9.009}, "sites": [["Hf", "8f", 0, 0.3764, 0.0391], ["Zr", "4c", 0, 0.0403, 0.25], ["Sn", "4c", 0, 0.7485, 0.25], ["N", "4a", 0, 0, 0]], "relaxed_in": "r²SCAN", "starting_structure": "a calculated one, made by putting other elements into a structure from the Materials Project or the Crystallography Open Database and relaxing it with the learned potential PET-OMat"}, "values": {"unscreened_plasma_energy_of_free_electrons_eV": 3.55, "least_unscreened_plasma_energy_over_polarisations_eV": 2.32, "polarisation_of_plasmon_and_onset": "along a", "lowest_plasmon_eV": 18.05, "interband_onset_eV": null, "reflectance_percent": {"450 nm": 41, "550 nm": 47, "633 nm": 51, "650 nm": 52}, "permittivity_at_633_nm": {"ε1": 0.5, "ε2": 17}, "interband_ε2": {"0.5 eV": 51, "0.75 eV": 35, "1 eV": 30, "1.25 eV": 26, "1.5 eV": 21, "2 eV": 16, "3 eV": 13, "5 eV": 8.4}, "colour_CIELAB": {"L*": 74, "a*": 1, "b*": 7, "C*": 7}, "sunlight_absorbed_by_an_opaque_piece_percent": 46, "daylight_through_a_10_nm_film_percent": 30, "width_of_hyperbolic_range_eV": 0.0, "absorption_of_a_small_sphere_in_water_um2_per_um3": {"400 to 700 nm": 16, "700 to 1350 nm": 5.8}, "mean_interband_ε2_from_800_to_2500_nm": 31}, "ground_state": {"method": "r²SCAN", "program": "dft", "energy_above_hull_meV_per_atom": 49, "magnetic_order": "none"}, "notes_on_the_results": {"notes": ["The free electrons' plasma energy is 3.55 eV (4.9 along a, 2.3 along b and 2.9 along c). The plasmon is given for light polarised along a, where the crystal conducts best. That polarisation's ε₁ first rises through zero at 2.29 eV, but with an ε₂ of 12 that is too damped to count as a plasmon. The lowest zero that is sharp, or has little loss, is the plasmon at 18.05 eV.", "For light polarised along a, the ε₂ of the transitions between bands is already over 1 at 0.3 eV, the lowest energy that is looked at, so no onset is given. A clear window, in which it stays under 1 just above the plasmon, is looked for only where the plasmon lies under 5 eV.", "At 633 nm, by axis, ε is −2.7 + 14i along a, 2.8 + 20i along b and 1.4 + 18i along c.", "The absorption of a small sphere of it in water has no strong, clear peak between 0.5 and 5 eV, but rises to 54 μm² per μm³ by 5 eV. The sphere's plasmon needs ε₁ near −3.5 and a small ε₂.", "From 0.41 eV to 2.28 eV, ε₁ is negative for one polarisation and positive for another, and that is the widest of several such stretches. But to count as hyperbolic it has to be larger in size than ε₂ in both, and no such range is 0.05 eV wide. Within that stretch it comes nearest at 1.67 eV, where ε is −4.7 + 19i along a, 2.2 + 21i along b and 5.1 + 20i along c."]}, "run_times": {"this_property": ["r²SCAN single point with independent-particle optics (10 atoms, 432 k-points, 216-point k-mesh for the optics, 169 bands, k·p interpolation between the k-points): 2.2 min on 4 vCPUs (AMD EPYC)."]}}